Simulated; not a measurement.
{"formula": "Cd4Te3S", "space_group": "Pmn2_1", "property": "infrared spectrum", "method": {"name": "r²SCAN+rVV10, from the harmonic vibrations at Γ and the Born charges, with the response to a field in r²SCAN", "program": "dft", "known_error": "In our tests of r²SCAN on 200 measured infrared and Raman lines of 41 crystals, half of the frequencies were within 1.6% and nine in ten within 7%, soft ones worst, but no intensity was compared with a measurement."}, "notes": ["By symmetry, the optical modes are 10A2, seen in Raman spectra alone; and 13A1 + 9B1 + 13B2, seen in both Raman and infrared spectra.", "Only a few kinds of bond are examined in naming a mode's motion, so it may also stretch others.", "The lines are at their harmonic, transverse frequencies. Stability away from Γ wasn't calculated. Intensities are areas, averaged over directions and for a mole of the formula as it's written. A relative one has the largest as 100, and is null where symmetry forbids the line. Brackets give the direction of the field that is absorbed. Only the main shares of the kinetic energy are given.", "The values leave out spin–orbit coupling.", "The remaining notes are on the crystal's structure and ground state.", "The gap in r²SCAN+rVV10 is typically 20 to 30% too narrow, by our tests.", "With spin–orbit coupling a gap in r²SCAN+rVV10 is usually too narrow, so it needn't be nearer the real one than the gap without."], "caution": "Some of these results are doubtful; see the notes after them.", "values": {"infrared_active_lines": 35, "strongest_line_cm-1": 258, "its_intensity_km_per_mol": 234, "total_intensity_km_per_mol": 1446, "highest_polar_longitudinal_frequency_cm-1": 279, "lines": [{"frequency_cm-1": 27, "symmetry": "A2", "relative_intensity": null, "raman_active": true, "kinetic_energy": "Cd 52%, Te 48%"}, {"frequency_cm-1": 29, "symmetry": "A1 (∥ c)", "relative_intensity": 0, "raman_active": true, "kinetic_energy": "Cd 57%, Te 41%"}, {"frequency_cm-1": 30, "symmetry": "A2", "relative_intensity": null, "raman_active": true, "kinetic_energy": "Cd 63%, Te 32%"}, {"frequency_cm-1": 35, "symmetry": "B1 (∥ a)", "relative_intensity": 0, "raman_active": true, "kinetic_energy": "Cd 65%, Te 34%"}, {"frequency_cm-1": 42, "symmetry": "B2 (∥ b)", "relative_intensity": 0, "raman_active": true, "kinetic_energy": "Cd 63%, Te 36%"}, {"frequency_cm-1": 42, "symmetry": "A2", "relative_intensity": null, "raman_active": true, "kinetic_energy": "Cd 59%, Te 41%"}, {"frequency_cm-1": 44, "symmetry": "A1 (∥ c)", "relative_intensity": 0, "raman_active": true, "kinetic_energy": "Cd 65%, Te 33%"}, {"frequency_cm-1": 47, "symmetry": "B1 (∥ a)", "relative_intensity": 0, "raman_active": true, "kinetic_energy": "Cd 62%, Te 35%"}, {"frequency_cm-1": 47, "symmetry": "B2 (∥ b)", "relative_intensity": 0, "raman_active": true, "kinetic_energy": "Cd 70%, Te 24%"}, {"frequency_cm-1": 50, "symmetry": "A2", "relative_intensity": null, "raman_active": true, "kinetic_energy": "Cd 68%, Te 30%"}, {"frequency_cm-1": 51, "symmetry": "B2 (∥ b)", "relative_intensity": 0, "raman_active": true, "kinetic_energy": "Cd 69%, Te 28%"}, {"frequency_cm-1": 52, "symmetry": "B1 (∥ a)", "relative_intensity": 0, "raman_active": true, "kinetic_energy": "Cd 68%, Te 30%"}, {"frequency_cm-1": 52, "symmetry": "A1 (∥ c)", "relative_intensity": 0, "raman_active": true, "kinetic_energy": "Cd 72%, Te 23%"}, {"frequency_cm-1": 56, "symmetry": "A1 (∥ c)", "relative_intensity": 0, "raman_active": true, "kinetic_energy": "Cd 72%, Te 23%"}, {"frequency_cm-1": 96, "symmetry": "A2", "relative_intensity": null, "raman_active": true, "kinetic_energy": "Cd 75%, Te 20%"}, {"frequency_cm-1": 96, "symmetry": "B2 (∥ b)", "relative_intensity": 0, "raman_active": true, "kinetic_energy": "Cd 53%, Te 45%"}, {"frequency_cm-1": 104, "symmetry": "B2 (∥ b)", "relative_intensity": 0, "raman_active": true, "kinetic_energy": "Cd 69%, Te 28%"}, {"frequency_cm-1": 115, "symmetry": "B2 (∥ b)", "relative_intensity": 0, "raman_active": true, "kinetic_energy": "Cd 85%"}, {"frequency_cm-1": 116, "symmetry": "A1 (∥ c)", "relative_intensity": 0, "raman_active": true, "kinetic_energy": "Cd 99%"}, {"frequency_cm-1": 116, "symmetry": "B1 (∥ a)", "relative_intensity": 0, "raman_active": true, "kinetic_energy": "Cd 100%"}, {"frequency_cm-1": 131, "symmetry": "B1 (∥ a)", "relative_intensity": 16, "raman_active": true, "kinetic_energy": "Te 77%, Cd 21%"}, {"frequency_cm-1": 132, "symmetry": "A1 (∥ c)", "relative_intensity": 2, "raman_active": true, "kinetic_energy": "Cd 76%, Te 23%"}, {"frequency_cm-1": 135, "symmetry": "A1 (∥ c)", "relative_intensity": 25, "raman_active": true, "kinetic_energy": "Te 72%, Cd 26%"}, {"frequency_cm-1": 140, "symmetry": "A1 (∥ c)", "relative_intensity": 52, "raman_active": true, "kinetic_energy": "Te 57%, Cd 43%"}, {"frequency_cm-1": 140, "symmetry": "B2 (∥ b)", "relative_intensity": 64, "raman_active": true, "kinetic_energy": "Te 51%, Cd 49%"}, {"frequency_cm-1": 140, "symmetry": "A1 (∥ c)", "relative_intensity": 6, "raman_active": true, "kinetic_energy": "Te 52%, Cd 47%"}, {"frequency_cm-1": 141, "symmetry": "A2", "relative_intensity": null, "raman_active": true, "kinetic_energy": "Te 58%, Cd 42%"}, {"frequency_cm-1": 142, "symmetry": "B2 (∥ b)", "relative_intensity": 30, "raman_active": true, "kinetic_energy": "Te 55%, Cd 45%"}, {"frequency_cm-1": 143, "symmetry": "B1 (∥ a)", "relative_intensity": 75, "raman_active": true, "kinetic_energy": "Te 54%, Cd 46%"}, {"frequency_cm-1": 143, "symmetry": "A2", "relative_intensity": null, "raman_active": true, "kinetic_energy": "Te 54%, Cd 46%"}, {"frequency_cm-1": 145, "symmetry": "A1 (∥ c)", "relative_intensity": 28, "raman_active": true, "kinetic_energy": "Te 62%, Cd 36%"}, {"frequency_cm-1": 145, "symmetry": "A2", "relative_intensity": null, "raman_active": true, "kinetic_energy": "Te 54%, Cd 46%"}, {"frequency_cm-1": 147, "symmetry": "B1 (∥ a)", "relative_intensity": 4, "raman_active": true, "kinetic_energy": "Te 63%, Cd 37%"}, {"frequency_cm-1": 150, "symmetry": "B2 (∥ b)", "relative_intensity": 4, "raman_active": true, "kinetic_energy": "Te 68%, Cd 31%"}, {"frequency_cm-1": 151, "symmetry": "A2", "relative_intensity": null, "raman_active": true, "kinetic_energy": "Te 63%, Cd 37%"}, {"frequency_cm-1": 151, "symmetry": "B2 (∥ b)", "relative_intensity": 0, "raman_active": true, "kinetic_energy": "Te 59%, Cd 41%"}, {"frequency_cm-1": 152, "symmetry": "B1 (∥ a)", "relative_intensity": 3, "raman_active": true, "kinetic_energy": "Te 61%, Cd 39%"}, {"frequency_cm-1": 154, "symmetry": "A1 (∥ c)", "relative_intensity": 0, "raman_active": true, "kinetic_energy": "Te 66%, Cd 34%"}, {"frequency_cm-1": 157, "symmetry": "B2 (∥ b)", "relative_intensity": 0, "raman_active": true, "kinetic_energy": "Cd 53%, Te 47%"}, {"frequency_cm-1": 258, "symmetry": "B1 (∥ a)", "relative_intensity": 100, "raman_active": true, "kinetic_energy": "S 89%", "motion": "stretches Cd–S"}, {"frequency_cm-1": 260, "symmetry": "A1 (∥ c)", "relative_intensity": 20, "raman_active": true, "kinetic_energy": "S 89%", "motion": "stretches Cd–S"}, {"frequency_cm-1": 262, "symmetry": "A2", "relative_intensity": null, "raman_active": true, "kinetic_energy": "S 88%", "motion": "stretches Cd–S"}, {"frequency_cm-1": 262, "symmetry": "B2 (∥ b)", "relative_intensity": 74, "raman_active": true, "kinetic_energy": "S 88%", "motion": "stretches Cd–S"}, {"frequency_cm-1": 265, "symmetry": "B2 (∥ b)", "relative_intensity": 26, "raman_active": true, "kinetic_energy": "S 89%", "motion": "stretches Cd–S"}, {"frequency_cm-1": 265, "symmetry": "A1 (∥ c)", "relative_intensity": 86, "raman_active": true, "kinetic_energy": "S 89%", "motion": "stretches Cd–S"}]}, "structure": {"cell": {"a": 8.967, "b": 7.758, "c": 7.35}, "sites": [["Cd", "2a", 0, 0.1373, 0], ["Cd", "2a", 0, 0.8262, 0.4629], ["Cd", "4b", 0.2339, 0.6756, 0.0019], ["Te", "2a", 0, 0.1593, 0.6167], ["Te", "4b", 0.248, 0.3298, 0.1184], ["S", "2a", 0, 0.8284, 0.1166]], "relaxed_in": "r²SCAN+rVV10", "starting_structure": "a calculated one from the Alexandria database"}, "ground_state": {"method": "r²SCAN+rVV10", "program": "dft", "energy_above_hull_meV_per_atom": 14, "magnetic_order": "none"}, "notes_on_the_results": {"notes": ["The second strongest line, at 265 cm⁻¹, is 86% as strong as the strongest, so a small error could make them change places.", "The Born charges, as means over directions and each element's atoms, are 2.20 for Cd, −2.04 for Te and −2.67 for S.", "The remaining notes are on the crystal's structure and ground state.", "The ground state's band edges weren't searched for again with spin–orbit coupling, so its gap with that may be too wide."]}, "run_times": {"this_property": ["r²SCAN+rVV10 finite-difference Γ-point phonons with their ground state (16 atoms, 54 k-points): 4.6 min on 16 vCPUs (AMD EPYC).", "r²SCAN DFPT permittivity and Born charges with their ground state (16 atoms, 54 k-points, 250-point k-mesh for the density and further k-points of its own for the field's response): 5.6 min on 16 vCPUs (AMD EPYC).", "Together these used 2.7 vCPU-hours."]}}